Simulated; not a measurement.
{"formula": "Sr3Al2Sn2", "space_group": "Immm", "property": "phonon-limited electrical resistivity", "method": {"name": "Harmonic phonons and their coupling to the electrons by linear response in PBEsol, with spin–orbit coupling, and then the Boltzmann equation, whose result our own script scales to the converged plasma energy", "program": "dft", "known_error": "In our tests on 16 heavy metals it gave 0.6 to 1.3 times the measured resistivities, and typically 0.85 times."}, "notes": ["The mesh of phonons stands for a supercell 13 Å wide. The electrons' smearing of 0.4 eV, with which the phonons were calculated, can hide a weak charge-density wave. For the sums over the Fermi surface, the phonons and their coupling were interpolated onto a much denser mesh.", "The resistivity that is given without an axis is the inverse of the conductivity's mean over directions, the mean free path is a mean too, and the plasma energy a root mean square.", "In our tests on 19 superconductors, which were without spin–orbit coupling, λ in PBEsol missed the value inferred from experiment by a factor of 1.4 on average.", "It's in PBEsol since the DFT code's linear response in r²SCAN doesn't take spin–orbit coupling."], "caution": "Some of these results are doubtful; see the notes after them.", "structure": {"cell": {"a": 4.492, "b": 4.989, "c": 19.94}, "sites": [["Sr", "2a", 0, 0, 0], ["Sr", "4j", 0.5, 0, 0.1824], ["Al", "4i", 0, 0, 0.4367], ["Sn", "4j", 0.5, 0, 0.3592]], "relaxed_in": "r²SCAN", "starting_structure": "a measured one from the Crystallography Open Database"}, "values": {"resistivity_300K_microohm_cm": 61, "resistivity_by_axis_300K_microohm_cm": {"a": 36, "b": 54, "c": 310}, "resistivity_rise_300K_percent_per_K": 0.35, "resistivity_77K_microohm_cm": 11, "resistivity_of_8nm_wire_along_best_of_three_axes_300K_microohm_cm": 57, "current_weighted_mean_free_path_300K_nm": 7.9, "drude_lifetime_300K_fs": 15, "electronic_thermal_conductivity_by_wiedemann_franz_300K_W_per_m_K": 12, "plasma_energy_eV": 2.3, "plasma_energy_by_axis_eV": {"a": 3.0, "b": 2.6, "c": 1.0}, "root_mean_square_fermi_speed_1e6_m_per_s": 0.47, "states_of_both_spins_at_fermi_level_per_eV_per_atom": 0.29, "electron_phonon_coupling_lambda": 0.28, "transport_electron_phonon_coupling": 0.29, "phonon_energy_below_which_half_of_the_transport_coupling_lies_meV": 12, "phonon_energy_below_which_half_of_the_resistivity_at_77K_lies_meV": 11}, "ground_state": {"method": "r²SCAN", "program": "dft", "energy_above_hull_meV_per_atom": 0, "magnetic_order": "none"}, "notes_on_the_results": {"notes": ["The values aren't for the structure given, but for the one to which it relaxes again in PBEsol without spin–orbit coupling, where its volume is 3.4% smaller.", "In μΩ cm, the resistivity is 1207 times the transport coupling, λ_tr, over the square of the plasma energy in eV, times 0.97 for how fully 300 K excites the phonons, and times 0.98 for the rest: the current favours the states that scatter least, and the bands change within kT of the Fermi level. The rise with temperature and the value at 77 K are by Ziman's formula, which at 77 K lay 10 to 80% above the full Boltzmann equation in our tests.", "The wire is a square one along a, the best of three directions at right angles, whose walls scatter every electron diffusely. Wires in other directions may differ: in our two tests on cubic metals, they gave up to 7% more in NiAl, and about twice as much in ReO₃.", "The mean free path isn't scaled to the converged plasma energy, and its convergence with the mesh for the Fermi surface wasn't checked. With an eighth of the points on the mesh for the Fermi surface, the resistivity comes out 8% higher, and changes by up to 10% along single directions, and the wire's differs by 8%. That is usually mostly the coarser mesh's own error, and no error bar. The full mesh's density of states is within 3% of the converged one. The phonons' own mesh wasn't refined. The phonons were calculated directly at none of the wavevectors that would double the primitive cell, so an instability there could be missed."]}, "run_times": {"this_property": ["PBEsol single point, 2 runs (7 atoms): 6 s (48 k-points) and 17 s (480 k-points) on 4 vCPUs (AMD EPYC).", "PBEsol relaxation (7 atoms, 160 k-points, 6 steps): 19 s on 4 vCPUs (AMD EPYC).", "PBEsol+SOC DFPT electron–phonon coupling with its ground state, Boltzmann resistivity and Eliashberg equations (7 atoms, 72 k-points, 9-point q-mesh, 1,944-point fine k- and q-mesh): 44 min on 60 vCPUs (AMD EPYC).", "Together these used 44 vCPU-hours."]}}